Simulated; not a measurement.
{"formula": "NiAu5Zn4", "space_group": "P4/mmm", "property": "relaxed structure and formation energy", "method": {"name": "r²SCAN", "program": "dft", "known_error": "On alloys and other crystals with few anions or none in our tests, it missed measured formation enthalpies by 0.05 eV per atom and volumes by 1.5% on average. Its competing phases and elements may have used any of our builds. Put on one zero, their energies agreed within 0.13 meV per atom in nine of ten, but about one magnetic run in fifty ended in another state."}, "notes": ["A learned potential took the relaxation's first steps, and DFT finished it. No distortion of lower symmetry was looked for, except any that an order of spins or orbitals brings, so the crystal may be unstable against one.", "The values with spin–orbit coupling rest on a further run, with no atom moved. All the others leave it out.", "The hull is built from a list of measured and predicted phases of these elements, in the same method. Most of those were relaxed by a learned potential and then loosely by DFT, which in a few left the potential's cell as it was.", "In our tests the cohesive energies of 22 transition metals missed by 0.4 eV per atom on average, and a compound carries its elements' errors in proportion.", "The states at the Fermi level are averaged over about 0.1 eV.", "A label such as Au1 counts that element's sites, in the structure's order.", "The formation energy is relative to ferromagnetic fcc Ni, fcc Au and hcp Zn.", "Our list of phases has no other structure of this formula, so none was compared.", "This is the lowest state found from nine collinear starts."], "values": {"formation_energy_eV_per_atom": -0.157, "energy_above_hull_meV_per_atom": 47, "cohesive_energy_eV_per_atom": 2.92, "band_gap_eV": 0.0, "states_at_fermi_level_per_eV_per_atom": 0.32, "unenhanced_sommerfeld_coefficient_mJ_per_K2_per_mol_of_atoms": 0.77, "density_g_per_cm3": 14.22, "volume_Å3_per_atom": 15.24, "magnetic_order": "none", "formation_energy_with_spin_orbit_eV_per_atom": -0.167, "band_gap_with_spin_orbit_eV": 0.0, "states_at_fermi_level_with_spin_orbit_per_eV_per_atom": 0.33, "dimensions_of_bonding": 3, "is_polar": false, "nearest_neighbours_Å": {"Ni–Au": 2.65, "Au–Zn": 2.68}, "neighbours": {"Ni": "8 Au at 2.65 Å, 2 Zn at 3.05 Å and 4 Ni at 3.09 Å", "Au1": "8 Zn at 2.72 Å and 4 Au at 3.09 Å", "Au2": "4 Ni at 2.65 Å, 4 Zn at 2.68 Å and 5 Au (1 at 3.00 and 4 at 3.09 Å)", "Au3": "8 Zn (4 at 2.73 and 4 at 2.75 Å) and 4 Au at 3.09 Å", "Zn1": "8 Au (4 at 2.68 and 4 at 2.75 Å), 1 Ni at 3.05 Å and 4 Zn at 3.09 Å", "Zn2": "8 Au (4 at 2.72 and 4 at 2.73 Å) and 4 Zn at 3.09 Å"}, "lowest_mixture_of_other_formulas": [{"formula": "Au5Zn3", "space_group": "Ibam", "share_of_atoms": 0.8, "formation_energy_eV_per_atom": -0.192, "structure_is_from": "the Materials Project"}, {"formula": "NiZn", "space_group": "P4/mmm", "share_of_atoms": 0.2, "formation_energy_eV_per_atom": -0.254, "structure_is_from": "the Materials Project"}], "energy_above_that_mixture_meV_per_atom": 47}, "structure": {"cell": {"a": 3.089, "c": 15.963}, "sites": [["Ni", "1a", 0, 0, 0], ["Au", "1d", 0.5, 0.5, 0.5], ["Au", "2h", 0.5, 0.5, 0.094], ["Au", "2h", 0.5, 0.5, 0.2956], ["Zn", "2g", 0, 0, 0.1909], ["Zn", "2g", 0, 0, 0.398]], "relaxed_in": "r²SCAN", "before_relaxation": {"source": "a calculated one from the Alexandria database", "space_group": "P4/mmm", "cell": {"a": 3.206, "c": 15.467}, "sites": [["Ni", "1a", 0, 0, 0], ["Au", "1d", 0.5, 0.5, 0.5], ["Au", "2h", 0.5, 0.5, 0.0945], ["Au", "2h", 0.5, 0.5, 0.2958], ["Zn", "2g", 0, 0, 0.1912], ["Zn", "2g", 0, 0, 0.398]]}}, "run_times": {"relaxation_and_ground_state": ["The learned potential PET-OMat, first guess at the structure, which DFT may not use (10 atoms): 11 s on 4 vCPUs (AMD EPYC).", "r²SCAN single point, 9 runs (10 atoms): from 11 s (512 k-points, light settings) to 55 s (576 k-points, spin-polarised) on 4 vCPUs (AMD EPYC), summing to 3.8 min.", "r²SCAN single point, 6 runs (128 k-points, spin-polarised, light settings): from 18 s (20 atoms) to 66 s (40 atoms) on 16 vCPUs (AMD EPYC), summing to 3.9 min.", "r²SCAN relaxation, 2 runs (10 atoms, 288 k-points, spin-polarised): 29 s (10 steps) and 33 s (11 steps) on 16 vCPUs (AMD EPYC).", "r²SCAN single point with band energies (10 atoms, 324 k-points, bands at 162 k-points): 12 s on 16 vCPUs (AMD EPYC).", "r²SCAN single point with density of states (10 atoms, 162 k-points, 1,296-point k-mesh for the density of states): 24 s on 4 vCPUs (AMD EPYC).", "r²SCAN+SOC single point with density of states (10 atoms, 162 k-points, 1,296-point k-mesh for the density of states): 28 s on 16 vCPUs (AMD EPYC).", "Together these used 1.8 vCPU-hours."]}}